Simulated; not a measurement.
{"formula": "MgMn2Se3", "space_group": "Immm", "property": "surface energy and band edges", "of": {"face": "(0 1 0)", "termination": "MgMn2Se3, with MgMn2Se3 at 2.72 Å beneath it as cut"}, "method": {"name": "r²SCAN on a slab, with HSE06 for the band edges that are marked so", "program": "dft", "known_error": "Magnets with a gap are untested, and on ten faces of other crystals ionisation energies were on average 0.8 eV too low in r²SCAN and 0.4 eV off in HSE06, and up to 1.7 and 1.1 too low."}, "notes": ["The slab was started in the crystal's magnetic order, and no other was tried at the face.", "The moments are sizes, for each element's outermost atoms, however deep those lie. Each is within a sphere whose radius is about 0.4 of its atom's shortest bond, so a change in that bond at the face changes the value by that alone.", "The cut breaks 9.0 Mn–Se (2.71 to 2.74 Å) and 4.5 Mg–Se (2.72 Å) bonds per nm², for the two new faces together.", "The slab's atoms weren't shaken in DFT, so any distortion that orders the orbitals at the face may have been missed. In our tests with a U on six faces whose ions have a choice of orbitals, shaking lowered two surface energies, by 12 and 23%.", "The slab is bare and stoichiometric. A learned potential (PET-OMat) chose its cut and starting positions, from which r²SCAN relaxed it, with its middle held. A reconstruction may have been missed.", "The remaining notes are on the crystal's structure and ground state.", "A non-collinear magnetic order, of which none was calculated, may be lower.", "r²SCAN can choose the wrong magnetic order, or give one to a crystal that really has none."], "caution": "The crystal's structure or ground state is in some doubt; see the notes after the results.", "structure": {"cell": {"a": 3.851, "b": 5.444, "c": 11.544}, "sites": [["Mg", "2a", 0, 0, 0], ["Mn", "4i", 0, 0, 0.3334], ["Se", "2d", 0.5, 0, 0.5], ["Se", "4j", 0.5, 0, 0.1676]], "relaxed_in": "r²SCAN", "starting_structure": "a calculated one from the Alexandria database", "slab": {"atoms": 72, "thickness_A": 16.3, "surface_cell": {"a": 3.85, "b": 23.09, "gamma": 90.0}}}, "values": {"surface_energy_J_per_m2": 0.39, "ionisation_energy_eV": 4.77, "electron_affinity_eV": 3.07, "ionisation_energy_hse06_eV": 5.18, "electron_affinity_hse06_eV": 2.81, "gap_at_face_eV": 1.69, "tensile_surface_stress_averaged_over_directions_N_per_m": 1.5, "outer_atoms_move_out_from_slab_middle_A": {"Mn": -0.17, "Se": 0.09, "Mg": -0.14}, "moment_within_spheres_of_topmost_atoms_μB": {"Mn": 4.36}, "their_moment_within_spheres_in_the_crystal_μB": {"Mn": 4.4}}, "ground_state": {"method": "r²SCAN", "program": "dft", "energy_above_hull_meV_per_atom": 36, "magnetic_order": "antiferromagnetic"}, "notes_on_the_results": {"notes": ["The remaining notes are on the crystal's structure and ground state.", "In its magnetic order, a distortion shifts atoms by up to 0.02 Å, which is averaged out in the structure that is given.", "Without a U, the gap in r²SCAN of a compound with moments on an open d shell can be several times too narrow."]}, "run_times": {"this_property": ["The learned potential PET-OMat, first guess at the structure, which DFT may not use (12 atoms): 11 s on 4 vCPUs (AMD EPYC).", "The learned potential PET-OMat, screening and relaxations of candidate slabs, 3 runs (at most 96 atoms): from 49 s (1 face) to 6.7 min (14 faces) on 16 vCPUs, summing to 8.6 min.", "r²SCAN relaxation in a fixed cell, 6 runs (spin-polarised, cell with vacuum): from 16 s (48 atoms, 4 k-points, 4 steps) to 91 s (72 atoms, 5 k-points, 5 steps) on 16 vCPUs, summing to 5.8 min.", "r²SCAN single point, 9 runs (spin-polarised, cell with vacuum): from 14 s (48 atoms, 6 k-points) to 81 s (60 atoms, 8 k-points) on 16 vCPUs, summing to 6.2 min.", "r²SCAN single point, 3 runs (12 atoms, spin-polarised): from 21 s to 61 s (both of those: 54 k-points) on 4 vCPUs (Intel Xeon), summing to 1.8 min.", "r²SCAN single point with band energies, 3 runs (spin-polarised, cell with vacuum): from 2.7 min (60 atoms, 8 k-points, bands at 17 k-points) to 5.1 min (72 atoms, 6 k-points, bands at 15 k-points) on 16 vCPUs (Intel Xeon), summing to 12 min.", "r²SCAN single point with band energies (12 atoms, 36 k-points, bands at 1 k-point, spin-polarised): 23 s on 4 vCPUs (Intel Xeon).", "HSE06 single point with band energies (12 atoms, 36 k-points, bands at 3 k-points, spin-polarised): 44 s on 16 vCPUs (Intel Xeon).", "HSE06 single point, 3 runs (4 k-points, spin-polarised, cell with vacuum): from 62 s (36 atoms) to 5.9 min (48 atoms) on 16 vCPUs, summing to 10 min.", "Together these used 12 vCPU-hours.", "These runs were for 3 cuts of its faces together."]}}